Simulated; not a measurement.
{"formula": "MnF2", "space_group": "P4_2/mnm", "property": "relaxed structure and ground state", "method": {"name": "BEEF-vdW", "program": "VASP 6.6.1", "in_general": "The crystal is relaxed with density functional theory in VASP, a plane-wave PAW code, using BEEF-vdW, a nonlocal van der Waals functional that was trained on molecules, solids and surfaces, with spin. DFT starts from a learned potential's guess (PET-MAD or PET-OMat) where that lies near the starting structure, and from the starting structure too where the guess goes far. A few collinear magnetic orders are tried wherever a moment survives, and the relaxation keeps the starting symmetry unless such an order lowers it. All this is at 0 K, for perfectly ordered crystals, without zero-point energy, spin–orbit coupling or a Hubbard U. VASP gives the energies, forces and stresses, and our own optimiser moves the atoms and the cell, with the stress corrected for the finite cutoff."}, "structure": {"cell": {"a": 4.99, "c": 3.355}, "sites": [["Mn", "2a", 0, 0, 0], ["F", "4f", 0.3039, 0.3039, 0]], "relaxed_in": "BEEF-vdW", "starting_structure": "a measured one from the Crystallography Open Database", "before_relaxation": {"space_group": "P4_2/mnm", "cell": {"a": 4.874, "c": 3.311}, "sites": [["Mn", "2a", 0, 0, 0], ["F", "4f", 0.3053, 0.3053, 0]]}}, "values": {"volume_Å3_per_atom": 13.92, "density_g_per_cm3": 3.69, "formation_energy_eV_per_atom": -2.627, "band_gap_eV": 2.73, "least_direct_gap_eV": 2.77, "magnetic_order": "antiferromagnetic", "net_spin_moment_μB_per_formula_unit": 0.0, "largest_atomic_spin_moment_μB": 4.24}, "measured": ["Measured at an unlisted temperature: a = 4.874 Å and c = 3.311 Å (Baur and Khan, Acta Crystallographica B, 1971; COD 9007535). The relaxed volume is 6.2% larger. In the measured cell, the relaxed fractional coordinates put every atom within 0.01 Å of its measured place."], "notes_on_the_results": {"notes": ["Relaxed MnF₂: space group P4_2/mnm, 6 atoms in the primitive cell, 13.92 Å³ per atom, 3.69 g/cm³", "Neighbours: Mn has 6 F (2 at 2.14 and 4 at 2.17 Å) [MnF₆ octahedron, angles 79 to 101°]. F has 3 Mn (1 at 2.14 and 2 at 2.17 Å). The shortest Mn–Mn distance is 3.35 Å.", "Formation energy: −2.627 eV per atom, from α-Mn (space group I-43m, taken as ferrimagnetic, unlike the real metal) and F₂ molecules.", "Magnetism: antiferromagnetic, with no net moment. Spins are parallel out to 3.35 Å, and opposed in all of the Mn–Mn pairs at 3.91 Å and in none at 4.99 Å. The spins form alternating (100) layers, 2.5 Å apart. The moments within atomic spheres, whose radii are about 0.4 of each atom's shortest bond and so grow with it, are Mn ±4.24 μB.", "This is the lowest state found from nine collinear starts. On the structure relaxed from parallel spins, rougher runs with fewer k-points give the states these energies in meV per Mn, by the share of Mn–Mn pairs that are opposed: this order (none at 3.37 Å, all at 3.92 Å and none at 5.00 Å), −35; half at 3.37 Å, 3/4 at 3.92 Å and none at 5.00 Å, −24; none at 3.37 Å, half at 3.92 Å and half at 5.00 Å, −18.4; all at 3.37 Å, half at 3.92 Å and none at 5.00 Å, −17.1; parallel, 0. With each relaxed and with the full k-points, this state lies 36 meV per Mn below parallel spins. The list leaves out further states, from −16.0 up.", "Band gap (BEEF-vdW): 2.73 eV, indirect, from X to Γ. The least direct gap is 2.77 eV, at Γ."]}, "run_times": {"this_calculation": ["VASP, BEEF-vdW single point, 13 runs (spin-polarised): from 22 s (6 atoms, 54 k-points, light settings) to 99 s (12 atoms, 36 k-points, light settings) on 16 vCPUs, summing to 11 min.", "VASP, BEEF-vdW single point, 2 runs (24 atoms, 18 k-points, spin-polarised, light settings): 86 s to 3.3 min each on 32 vCPUs (AMD EPYC).", "The learned potential PET-OMat, finite-difference Hessian to precondition DFT's relaxation, 2 runs (6 atoms): 9 to 11 s each on 4 vCPUs (AMD EPYC).", "VASP, BEEF-vdW relaxation, 2 runs (6 atoms, spin-polarised, 3 steps): 84 s (54 k-points) and 3.2 min (216 k-points) on 16 vCPUs (AMD EPYC).", "VASP, BEEF-vdW single point with band energies (6 atoms, 216 k-points, bands at 163 k-points, spin-polarised): 2.4 min on 16 vCPUs (AMD EPYC).", "Together these used 7.4 vCPU-hours."]}}